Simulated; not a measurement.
{"material": "amorphous SiO₂/largely crystalline HfO₂ with an oxide layer of 75% Na and 25% Dy", "family": "dipole layers between amorphous silica and largely crystalline hafnia", "design": {"dopant": "Na", "codopant": "Dy", "share": 25}, "added_cations_1e14_per_cm2": {"Dy": 1.81, "Na": 5.44}, "method": "Learned potentials made this structure. NEP89 quenched the two films, and PET-MAD relaxed them, and then, with every mass set to 25 u, melted the middle of the stack at 5000 K, held it at 3200 K for 4.5 ps, cooled it to 1400 K in 9 ps and then to 100 K, and relaxed it. r²SCAN in our DFT code at 500 eV (PAW, Γ point, dipole correction) then relaxed it for up to 12 steps, towards 0.12 eV/Å. Atoms tagged 0 stayed where the potentials put them, and those tagged 2 moved as one body. The undoped stacks' and crystalline oxides' values were calculated beforehand in our DFT code, with the same PAW files. A threshold shift is the vacuum step of a blank, which is the same stack with a layer of HfO₂, less this stack's. The learned potential is poor for open 4f shells, so it melted Y in place of Dy, and only the DFT relaxation tells the two apart. There Dy is trivalent, with its 4f electrons held in the core, so their levels are left out of the gap.", "check_against_measurements": "This method missed its check: for six elements, differences between mean shifts were 0.32 V off, where 0.25 was allowed and predicting no change gives 0.44. That supports a large change's direction, and not its size. The other quantities are unchecked. Measured with Dy alone, in other stacks: about −0.25 V from a 1 nm cap, of which an unknown share reached the interface (Van Elshocht et al., Journal of Vacuum Science and Technology B 27, 209, 2009). No measured shift was compared for Na.", "limits": "There is no silicon channel, gate metal or fixed charge, and the layer was put at the interface by hand. The potentials have no explicit long-range electrostatics. PET-MAD's energies favour large dipoles more than r²SCAN's do, so it probably exaggerates differences between layers. The slab's free faces can set its gap. The melt's height is fixed by an assumed volume for each oxide, which the added thickness mostly repeats.", "note": "This is one small glass. Its step scatters from glass to glass by 0.6 to 1.2 V, depending on the layer, so only the mean of many is a prediction. A state's shares are as our DFT code divides it among the atoms, and another division would give other shares.", "caution": "Some of these results are doubtful; see the notes after them.", "zero_of_the_shifts": "The blank only adds HfO₂ to HfO₂, which should shift nothing, yet its vacuum step lies 0.26 ± 0.05 V from that of the stack with no layer, for an unknown cause. So the zero of these shifts is unsure by about that much, and those from the blank were mostly more negative than the measured ones.", "threshold_shift_of_all_cells_V": {"mean": -1.34, "standard_error": 0.082, "cells": 127, "mean_from_the_stack_with_no_layer": -1.087}, "r2SCAN": {"vacuum_step_hafnia_less_silica_eV": -0.154, "slab_gap_eV": 4.065, "highest_filled_state_shares": {"O": 0.95, "Si": 0.0, "Hf": 0.04, "Dy": 0.0, "Na": 0.0}, "lowest_empty_state_shares": {"O": 0.6, "Si": 0.14, "Hf": 0.14, "Dy": 0.01, "Na": 0.11}, "threshold_shift_V": -0.863, "largest_force_left_eV_per_angstrom": 0.109, "dopants": {"Dy": {"effective_coordination_number": 5.33, "oxygen_bond_angstrom": 2.268, "share_of_its_oxygens_on_Si": 0.08, "share_of_its_oxygens_on_Hf": 0.92}, "Na": {"effective_coordination_number": 3.92, "oxygen_bond_angstrom": 2.408, "share_of_its_oxygens_on_Si": 0.7, "share_of_its_oxygens_on_Hf": 0.5}}, "Si_O_Si_bridges": 43, "oxygens_on_one_Si": 11, "O_O_bonds": 0}, "structure_from_the_learned_potentials": {"cell_angstrom": [10.5, 10.5, 29.0], "elements": "O Si O O O Si Si Si Si O O Si O O O O Si O O O O O O Si O Si O O O O O Si O O O O Si O O Si O O Si O Si Si O O O Si Si Si Si O Si Si O Si O O O Si Si O O O O O O O O O O Hf O O O Hf Hf Hf O O O Hf O O O O Hf Hf Hf Hf O Hf Hf O O O O O Hf Hf O O O Hf Hf Hf O O O O O O O Hf O O O O O O O Hf O O Hf Hf Hf O O Hf O O O O Hf O O O O O O Hf Dy Na O Na O Na Na O O O Dy Na O Na", "tags": "10011101111111000001100011010111011110101011100001010001110100000111000122221112212121111111212211222121222122221112111221121212211122112211221211111111111111", "positions_angstrom": [[4.728, 9.917, 12.185], [4.524, 10.298, 6.088], [1.972, 4.996, 6.634], [3.166, 10.274, 10.168], [2.946, 3.351, 11.061], [3.172, 9.693, 11.739], [3.104, 3.962, 7.205], [5.722, 6.568, 16.835], [5.811, 8.97, 11.393], [0.903, 8.246, 10.56], [5.514, 5.018, 12.822], [9.671, 1.066, 13.787], [3.194, 1.132, 14.725], [7.535, 3.358, 10.897], [4.598, 0.019, 7.726], [3.506, 0.895, 5.425], [0.924, 6.164, 7.1], [7.426, 4.479, 6.482], [9.435, 8.549, 8.798], [9.353, 8.547, 15.906], [5.685, 7.513, 12.04], [1.912, 10.171, 7.03], [0.801, 6.593, 8.669], [9.848, 1.529, 6.433], [9.396, 6.679, 10.623], [5.683, 5.966, 11.551], [3.828, 8.836, 5.864], [9.756, 2.43, 12.908], [4.62, 3.964, 6.538], [9.341, 4.59, 12.126], [2.0, 5.748, 10.836], [10.324, 7.491, 9.611], [3.237, 8.404, 8.383], [7.614, 1.487, 12.264], [5.806, 6.653, 19.472], [0.55, 6.649, 12.643], [2.008, 0.215, 14.177], [7.57, 10.186, 7.682], [7.296, 9.434, 11.706], [2.565, 8.672, 6.908], [9.531, 10.337, 12.66], [9.697, 3.078, 6.839], [8.319, 3.184, 12.387], [2.882, 8.111, 11.996], [1.642, 7.156, 11.536], [2.15, 1.126, 6.308], [9.974, 0.565, 7.746], [9.91, 5.659, 6.716], [6.497, 2.114, 7.069], [3.189, 4.729, 10.297], [7.138, 0.727, 6.498], [8.3, 0.199, 11.617], [8.919, 4.444, 7.187], [8.658, 4.427, 8.806], [4.135, 9.626, 9.011], [7.332, 4.457, 9.752], [5.433, 9.071, 9.812], [9.428, 6.194, 12.204], [6.092, 4.233, 8.684], [0.638, 1.018, 14.449], [2.488, 2.455, 7.204], [8.942, 10.105, 8.564], [6.124, 3.7, 7.14], [1.508, 7.546, 6.426], [8.492, 1.073, 5.653], [6.974, 5.806, 10.581], [8.8, 0.272, 10.053], [7.552, 3.611, 13.772], [3.309, 4.565, 8.67], [6.03, 0.002, 5.552], [0.724, 1.404, 5.576], [2.191, 0.196, 12.504], [3.656, 2.815, 21.757], [5.406, 3.932, 22.038], [0.159, 5.342, 21.556], [5.399, 5.303, 23.507], [3.364, 8.976, 17.984], [7.239, 1.236, 19.486], [7.1, 8.249, 19.143], [7.159, 1.349, 23.148], [7.157, 0.092, 21.566], [0.126, 10.491, 17.423], [1.905, 0.053, 23.52], [7.136, 4.836, 19.206], [7.153, 8.066, 21.749], [7.238, 2.886, 18.521], [1.499, 6.494, 16.186], [1.858, 9.239, 14.726], [3.506, 0.013, 19.32], [3.883, 2.977, 19.319], [10.386, 6.371, 19.565], [3.278, 2.511, 16.228], [3.644, 5.343, 21.556], [6.101, 4.596, 14.657], [8.91, 3.931, 22.041], [8.903, 5.306, 23.508], [1.722, 1.101, 19.389], [3.857, 3.992, 17.616], [8.911, 0.053, 23.518], [5.406, 0.054, 23.521], [5.404, 9.184, 22.048], [2.153, 5.245, 17.498], [3.653, 0.091, 21.564], [2.012, 9.185, 20.048], [0.158, 2.816, 21.759], [3.65, 6.594, 23.142], [1.907, 3.933, 22.045], [0.166, 10.083, 19.45], [0.158, 0.093, 21.56], [0.152, 8.067, 21.752], [5.41, 2.496, 23.567], [1.899, 7.746, 23.571], [8.994, 4.196, 19.971], [5.674, 6.497, 15.202], [5.383, 4.073, 19.98], [3.658, 1.346, 23.148], [9.315, 1.259, 19.479], [4.643, 3.398, 15.002], [6.548, 7.915, 17.231], [1.909, 2.496, 23.575], [5.404, 7.743, 23.57], [0.162, 8.092, 18.592], [7.368, 10.265, 18.082], [7.151, 6.596, 23.137], [8.636, 0.85, 15.008], [7.149, 5.342, 21.552], [3.903, 7.428, 19.268], [8.904, 9.184, 22.044], [0.158, 1.345, 23.148], [0.16, 5.069, 18.14], [5.231, 9.099, 19.89], [8.851, 10.21, 16.629], [7.16, 2.817, 21.754], [8.9, 7.746, 23.568], [2.154, 6.421, 19.207], [2.061, 3.746, 19.856], [1.902, 9.184, 22.045], [3.652, 8.067, 21.758], [3.711, 1.401, 17.77], [8.532, 6.888, 13.28], [1.903, 5.304, 23.518], [8.908, 2.496, 23.574], [8.802, 9.178, 20.002], [0.152, 6.598, 23.141], [0.217, 2.876, 18.97], [6.959, 8.038, 14.182], [4.45, 5.676, 10.588], [4.562, 2.322, 12.81], [5.128, 1.346, 19.79], [1.853, 1.65, 10.124], [9.475, 6.325, 16.394], [1.551, 3.341, 16.733], [6.641, 5.217, 17.14], [4.178, 6.539, 17.427], [1.467, 8.546, 16.76], [10.248, 8.404, 13.862], [8.39, 6.61, 19.119], [1.03, 3.985, 12.532]]}, "structure_after_r2SCAN": {"cell_angstrom": [10.5, 10.5, 29.0], "elements": "O Si O O O Si Si Si Si O O Si O O O O Si O O O O O O Si O Si O O O O O Si O O O O Si O O Si O O Si O Si Si O O O Si Si Si Si O Si Si O Si O O O Si Si O O O O O O O O O O Hf O O O Hf Hf Hf O O O Hf O O O O Hf Hf Hf Hf O Hf Hf O O O O O Hf Hf O O O Hf Hf Hf O O O O O O O Hf O O O O O O O Hf O O Hf Hf Hf O O Hf O O O O Hf O O O O O O Hf Dy Na O Na O Na Na O O O Dy Na O Na", "tags": "10011101111111000001100011010111011110101011100001010001110100000111000122221112212121111111212211222121222122221112111221121212211122112211221211111111111111", "positions_angstrom": [[4.827, 9.987, 12.16], [4.524, 10.298, 6.088], [1.972, 4.996, 6.634], [3.198, 10.325, 10.152], [2.985, 3.419, 11.124], [3.278, 9.777, 11.722], [3.104, 3.962, 7.205], [6.247, 6.675, 16.769], [5.883, 9.006, 11.384], [0.977, 8.302, 10.507], [5.83, 5.049, 12.801], [9.845, 1.133, 13.678], [3.374, 1.316, 14.652], [7.582, 3.434, 10.92], [4.598, 0.019, 7.726], [3.506, 0.895, 5.425], [0.924, 6.164, 7.1], [7.426, 4.479, 6.482], [9.435, 8.549, 8.798], [9.491, 8.781, 15.778], [5.743, 7.55, 12.002], [1.912, 10.171, 7.03], [0.801, 6.593, 8.669], [9.848, 1.529, 6.433], [9.448, 6.787, 10.675], [5.815, 6.011, 11.538], [3.828, 8.836, 5.864], [10.029, 2.419, 12.679], [4.62, 3.964, 6.538], [9.551, 4.617, 11.989], [2.125, 5.852, 10.773], [10.363, 7.531, 9.612], [3.237, 8.404, 8.383], [7.818, 1.545, 12.247], [6.489, 6.786, 19.401], [0.683, 6.702, 12.611], [2.217, 0.344, 14.15], [7.57, 10.186, 7.682], [7.37, 9.483, 11.683], [2.565, 8.672, 6.908], [9.662, 10.336, 12.626], [9.697, 3.078, 6.839], [8.547, 3.224, 12.302], [2.956, 8.202, 11.971], [1.747, 7.237, 11.485], [2.15, 1.126, 6.308], [9.974, 0.565, 7.746], [9.91, 5.659, 6.716], [6.497, 2.114, 7.069], [3.256, 4.753, 10.296], [7.138, 0.727, 6.498], [8.411, 0.21, 11.608], [8.919, 4.444, 7.187], [8.658, 4.427, 8.806], [4.135, 9.626, 9.011], [7.34, 4.49, 9.74], [5.449, 9.085, 9.804], [9.564, 6.214, 12.213], [6.092, 4.233, 8.684], [0.784, 1.036, 14.409], [2.488, 2.455, 7.204], [8.942, 10.105, 8.564], [6.124, 3.7, 7.14], [1.508, 7.546, 6.426], [8.492, 1.073, 5.653], [7.046, 5.893, 10.48], [8.864, 0.295, 10.038], [7.939, 3.658, 13.746], [3.309, 4.565, 8.67], [6.03, 0.002, 5.552], [0.724, 1.404, 5.576], [2.314, 0.308, 12.474], [4.371, 2.948, 21.606], [6.121, 4.064, 21.888], [0.875, 5.475, 21.406], [6.115, 5.435, 23.357], [4.148, 9.084, 17.88], [7.923, 1.406, 19.377], [7.777, 8.38, 19.002], [7.874, 1.482, 22.997], [7.872, 0.225, 21.415], [0.806, 10.528, 17.217], [2.62, 0.185, 23.369], [7.826, 4.973, 19.072], [7.869, 8.199, 21.598], [7.926, 3.026, 18.366], [2.192, 6.595, 16.122], [2.205, 9.347, 14.665], [4.239, 0.138, 19.177], [4.584, 3.093, 19.188], [11.082, 6.58, 19.469], [3.814, 2.6, 16.152], [4.36, 5.475, 21.406], [6.557, 4.728, 14.626], [9.625, 4.063, 21.891], [9.618, 5.438, 23.358], [2.424, 1.214, 19.221], [4.482, 4.089, 17.487], [9.627, 0.186, 23.367], [6.122, 0.186, 23.371], [6.119, 9.316, 21.898], [2.808, 5.371, 17.476], [4.368, 0.224, 21.414], [2.737, 9.289, 19.888], [0.874, 2.948, 21.608], [4.365, 6.726, 22.991], [2.622, 4.066, 21.894], [0.872, 10.221, 19.251], [0.873, 0.226, 21.41], [0.868, 8.2, 21.601], [6.125, 2.628, 23.417], [2.614, 7.879, 23.421], [9.66, 4.295, 19.841], [6.055, 6.624, 15.154], [6.079, 4.196, 19.83], [4.373, 1.479, 22.997], [10.016, 1.356, 19.243], [5.123, 3.479, 14.908], [7.076, 8.018, 17.144], [2.624, 2.628, 23.424], [6.12, 7.876, 23.419], [0.858, 8.223, 18.379], [7.994, 10.402, 18.007], [7.867, 6.729, 22.987], [8.85, 1.051, 14.937], [7.864, 5.474, 21.402], [4.573, 7.555, 19.275], [9.62, 9.316, 21.894], [0.874, 1.477, 22.998], [0.817, 5.248, 18.089], [5.927, 9.232, 19.777], [9.426, 10.474, 16.541], [7.876, 2.949, 21.604], [9.615, 7.878, 23.418], [2.781, 6.591, 19.168], [2.776, 3.895, 19.713], [2.618, 9.316, 21.894], [4.367, 8.199, 21.607], [4.431, 1.498, 17.631], [8.678, 6.807, 13.359], [2.618, 5.436, 23.368], [9.623, 2.629, 23.424], [9.536, 9.262, 19.848], [0.868, 6.73, 22.991], [0.909, 3.042, 18.856], [7.52, 8.284, 14.564], [4.569, 5.599, 10.632], [4.853, 2.745, 12.651], [5.846, 1.477, 19.664], [1.673, 1.655, 10.638], [9.923, 6.652, 16.56], [2.124, 3.432, 16.768], [7.209, 5.342, 17.004], [4.75, 6.606, 17.454], [2.316, 8.628, 16.713], [10.564, 8.455, 13.889], [9.065, 6.737, 18.895], [1.23, 4.127, 12.61]]}, "notes_on_the_results": {"known_limit": "Where our DFT code holds a lanthanide's 4f shell in the core, it uses pslibrary's PAW files with an added f projector. That projector was set by agreement with VASP, so a repeat in VASP isn't wholly independent. "}, "run_times": ["melt and quench of 2 cells with the learned potential PET-MAD, 64 runs (158 atoms): 2,603 to 5,170 s each on 4 vCPUs (AMD EPYC, Intel Xeon).", "r²SCAN relaxation in our DFT code, 127 runs (158 atoms): 119 to 779 s each on 16 vCPUs (AMD EPYC, Intel Xeon).", "HSE06 single point in our DFT code, 4 runs (158 atoms): 431 to 1,361 s each on 16 vCPUs (AMD EPYC, Intel Xeon)."]}